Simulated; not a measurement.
{"formula": "Na3AuO2", "space_group": "P4_2/mnm", "property": "band gap under pressure", "method": {"name": "r²SCAN, from cells of slightly less and more volume with the shape and atoms relaxed, at 0 K", "program": "dft", "known_error": "In our tests of r²SCAN on nine mostly stiff crystals without moments, the gap's dE/d ln V was on average 1.0 eV from the measured one and its dE/dP 7 meV per GPa, though a soft crystal's error per GPa can be many times that."}, "notes": ["The slopes leave out spin–orbit coupling, which can change them.", "The remaining notes are on the crystal's structure and ground state.", "In our tests on compounds of Rh, Ir, Pd, Pt or Au with oxygen or a halogen, the gap in r²SCAN was typically 30 to 50% narrower than HSE06's, which may itself be too wide."], "caution": "Some of these results are doubtful; see the notes after them.", "structure": {"cell": {"a": 9.655, "c": 4.566}, "sites": [["Na", "4f", 0.1561, 0.1561, 0], ["Na", "8i", 0.1507, 0.4857, 0], ["Au", "4g", 0.1672, 0.8328, 0], ["O", "8i", 0.0167, 0.6898, 0]], "relaxed_in": "r²SCAN", "starting_structure": "a calculated one from the Materials Project"}, "values": {"gap_slope_with_pressure_meV_per_GPa": 5.0, "gap_slope_with_log_volume_eV": -0.22, "least_direct_gap_slope_with_log_volume_eV": -0.22, "hydrostatic_bulk_modulus_GPa": 44.3}, "ground_state": {"method": "r²SCAN", "program": "dft", "energy_above_hull_meV_per_atom": 0, "band_gap_eV": 2.05, "band_gap_with_spin_orbit_eV": 1.97, "magnetic_order": "none"}, "notes_on_the_results": {"notes": ["With 2% less and more volume (steps of 0.02 in ln V), and the shape and atoms relaxed, the pressure changes by +0.93 and −0.85 GPa, which is a bulk modulus of 44.3 GPa. Each 1% of volume changes a by 0.30% and c by 0.40%.", "The r²SCAN gap changes by +4 meV when squeezed and by −5 meV when stretched, so dE/d ln V is −0.22 eV and dE/dP is 5.0 meV per GPa.", "The gap stays direct, so the least direct gap has nearly the same slope.", "A slope of under 1 eV in the volume is within the method's error, so even its sign is unsure."]}, "run_times": {"this_property": ["r²SCAN relaxation in a fixed cell, 5 runs (24 atoms, 90 k-points): from 12 s (2 steps) to 23 s (4 steps) on 16 vCPUs (AMD EPYC), summing to 80 s.", "r²SCAN single point with band energies, 3 runs (24 atoms, 24 k-points, bands at 46 k-points): 8 to 11 s each on 16 vCPUs (AMD EPYC), summing to 29 s.", "Together these used 29 vCPU-minutes."]}}